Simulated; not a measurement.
{"formula": "GaPSe2S2", "space_group": "P222", "property": "dielectric response", "method": {"name": "r²SCAN perturbation theory for the field, and r²SCAN+rVV10 finite displacements for the vibrations, at 0 K", "program": "dft", "known_error": "In our tests against measurements, in r²SCAN, electronic permittivities of main-group and closed-shell compounds were typically 4% too high (65 crystals), and static ones under 20 were 4% off (85, mostly measured at room temperature)."}, "notes": ["The indices and the reflectance, at normal incidence, hold well below the gap and above the vibrations, and the polarisability is by Clausius and Mossotti's relation. A single permittivity is a mean over directions, and the single index and the reflectance follow from the mean electronic permittivity. The principal indices are listed lowest first, and the birefringence is their spread.", "Tensors have x along a and y in the plane of a and b, and a Born tensor is that of the atom at its site's listed position, with a row for each direction of the field. An element's sites are numbered in the structure's order.", "The listed frequencies are harmonic, at Γ and transverse, with each degenerate set given once. Stability away from Γ wasn't calculated.", "The static permittivity is for a cell that keeps its shape, so it leaves out any part from a piezoelectric strain.", "The remaining notes are on the crystal's structure and ground state.", "The gap in r²SCAN+rVV10 is typically 20 to 30% too narrow, by our tests."], "caution": "Some of these results are doubtful; see the notes after them.", "values": {"static_permittivity": 6.18, "electronic_permittivity": 4.76, "ionic_permittivity": 1.42, "refractive_index": 2.18, "principal_refractive_indices": [2.094, 2.189, 2.261], "birefringence": 0.167, "reflectance_below_the_gap": 0.138, "electronic_polarisability_Å3_per_formula_unit": 21.3, "static_permittivity_tensor": [[6.44, 0, 0], [0, 7.2, 0], [0, 0, 4.91]], "electronic_permittivity_tensor": [[4.79, 0, 0], [0, 5.11, 0], [0, 0, 4.38]], "born_charges_e": [{"site": "Ga1", "mean": 2.29, "tensor": [[4.26, 0, 0], [0, 1.06, 0], [0, 0, 1.55]]}, {"site": "Ga2", "mean": 2.12, "tensor": [[1.01, 0, 0], [0, 3.95, 0], [0, 0, 1.4]]}, {"site": "P1", "mean": 2.45, "tensor": [[4.16, 0, 0], [0, 1.22, 0], [0, 0, 1.96]]}, {"site": "P2", "mean": 2.29, "tensor": [[1.12, 0, 0], [0, 4.67, 0], [0, 0, 1.08]]}, {"site": "Se", "mean": -1.11, "tensor": [[-0.61, -0.08, -0.34], [-0.12, -2.06, -0.14], [-0.4, 0.04, -0.64]]}, {"site": "S", "mean": -1.18, "tensor": [[-2.02, 0.31, -0.3], [0.15, -0.66, 0.15], [-0.1, 0.31, -0.85]]}], "infrared_active_frequencies_cm-1": [31, 40, 48, 61, 66, 76, 85, 106, 113, 115, 127, 192, 197, 205, 221, 231, 264, 287, 326, 334, 379, 416, 433, 451, 533, 543, 545], "permittivity_that_each_adds": [0.01, 0.01, 0.0, 0.0, 0.0, 0.02, 0.04, 0.06, 0.05, 0.0, 0.0, 0.04, 0.0, 0.0, 0.02, 0.01, 0.43, 0.2, 0.01, 0.0, 0.19, 0.02, 0.02, 0.14, 0.04, 0.01, 0.08], "other_optical_frequencies_cm-1": [91, 135, 194, 239, 342, 417], "highest_polar_longitudinal_frequency_cm-1": 562}, "structure": {"cell": {"a": 5.777, "b": 6.03, "c": 9.221}, "sites": [["Ga", "1a", 0, 0, 0], ["Ga", "1f", 0.5, 0, 0.5], ["P", "1b", 0.5, 0, 0], ["P", "1h", 0.5, 0.5, 0.5], ["Se", "4u", 0.2748, 0.2729, 0.3729], ["S", "4u", 0.2764, 0.1969, 0.8806]], "relaxed_in": "r²SCAN+rVV10", "starting_structure": "a calculated one, made by putting other elements into a structure from the Materials Project or the Crystallography Open Database and relaxing it with the learned potential PET-OMat"}, "ground_state": {"method": "r²SCAN+rVV10", "program": "dft", "energy_above_hull_meV_per_atom": 54, "magnetic_order": "none"}, "notes_on_the_results": {"notes": ["Of the 1.42 that the ions add to the mean permittivity, 0.43 comes from the vibration at 264 cm⁻¹ (kinetic energy 56% Ga and 37% Se), 0.20 from that at 287 cm⁻¹ (50% Ga and 44% S) and 0.19 from that at 379 cm⁻¹ (68% S, 20% P and 11% Ga). The polar vibrations' mean frequency, weighted by what each adds and taken over inverse squares, is 221 cm⁻¹. That leaves out those under 85 cm⁻¹, which together add only 0.04.", "The lowest optical vibration's kinetic energy is 60% S, 19% Ga and 15% Se, and the highest one's 61% P and 34% S.", "The stiffness against its softest strain is too small, or too uncertain, to tell whether the structure is mechanically stable."]}, "run_times": {"this_property": ["r²SCAN+rVV10 finite-difference Γ-point phonons with their ground state (12 atoms, 75 k-points): 6.1 min on 4 vCPUs (Intel Xeon 6975P-C).", "r²SCAN DFPT permittivity and Born charges with their ground state (12 atoms, 75 k-points, further k-points of its own for the field's response): 62 s on 4 vCPUs (Intel Xeon 6975P-C).", "Together these used 29 vCPU-minutes."]}}